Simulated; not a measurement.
{"formula": "Ce8CoS17", "space_group": "C2/m", "property": "Bader charges", "method": {"name": "r²SCAN, with Bader's analysis of the density", "program": "our DFT code", "known_error": "In our tests on over 100 crystals, our DFT code's and VASP's mean charges of an element differed by 0.01 e in the median, and by about 0.3 e at most, in perchlorates, where our DFT code's match a calculation with all the electrons."}, "notes": ["Sites are numbered by element in the order of the structure's list, and are given only where an element's atoms differ by 0.05 e or more.", "A Bader charge is not an oxidation state: in a salt it's usually smaller, and in an alloy it also counts how the atoms share the space.", "Our own script averages the atoms' charges, and gives any maximum of the density on a bond between two like atoms of a non-metal or metalloid to those atoms.", "The remaining notes are on the crystal's structure and ground state.", "r²SCAN leaves the 4f electron of trivalent Ce at the Fermi level, which can make an insulator a metal. A partly filled 4f shell has several states in r²SCAN, and a calculation can end in one that is up to 0.1 eV per atom above the lowest.", "Beside the open 4f shell of trivalent Ce, Eu or Yb, the gap in r²SCAN usually opens at the 4f levels, and was 4 to 8 times too narrow in our tests on five oxides.", "r²SCAN can choose the wrong magnetic order, or give one to a crystal that really has none."], "caution": "The crystal's structure or ground state is in some doubt; see the notes after the results.", "values": {"mean_charges_e": {"Ce": 1.96, "Co": 0.89, "S": -0.97}, "charges_of_unlike_sites_e": {"S1": -0.98, "S2": -0.87, "S3": -1.04, "S4": -1.04, "S5": -1.02, "S6": -1.01, "S7": -0.91}, "mean_basin_volumes_Å3": {"Ce": 18.1, "Co": 9.6, "S": 25.1}}, "structure": {"cell": {"a": 13.33, "b": 8.47, "c": 10.475, "beta": 100.82}, "sites": [["Ce", "4i", 0.205, 0, 0.4527], ["Ce", "4i", 0.3187, 0, 0.9751], ["Ce", "8j", 0.0593, 0.2447, 0.7061], ["Co", "2a", 0, 0, 0], ["S", "2c", 0, 0, 0.5], ["S", "4i", 0.0527, 0, 0.2175], ["S", "4i", 0.2089, 0, 0.7179], ["S", "4i", 0.3011, 0, 0.2426], ["S", "4i", 0.48, 0, 0.8284], ["S", "8j", 0.1267, 0.3037, 0.4668], ["S", "8j", 0.127, 0.1826, 0.9743]], "relaxed_in": "r²SCAN", "starting_structure": "a guess, made by putting other elements into another crystal's structure, and relaxing or resizing it with learned potentials"}, "ground_state": {"method": "r²SCAN", "program": "our DFT code", "energy_above_hull_meV_per_atom": 45, "magnetic_order": "antiferromagnetic", "kind_of_order_is_decided_in_this_method": false}, "notes_on_the_results": {"notes": ["The remaining notes are on the crystal's structure and ground state.", "The magnetic order is undecided, since the lowest states are too close to rank with confidence."]}, "run_times": {"this_property": ["Our DFT code, r²SCAN single point with Bader charges (52 atoms, 96 k-points, spin-polarised): 38 min on 16 vCPUs (Intel Xeon)."]}}